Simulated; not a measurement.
{"formula": "Cs2SnSe3", "space_group": "C2/m", "property": "infrared spectrum", "method": {"name": "r²SCAN+rVV10, from the harmonic vibrations at Γ and the Born charges, with the response to a field in r²SCAN", "program": "dft", "known_error": "In our tests of r²SCAN on 200 measured infrared and Raman lines of 41 crystals, half of the frequencies were within 1.6% and nine in ten within 7%, soft ones worst, but no intensity was compared with a measurement."}, "notes": ["By symmetry, the optical modes are 11Ag + 7Bg, seen in Raman spectra alone; and 5Au + 10Bu, seen in infrared spectra alone.", "Only a few kinds of bond are examined in naming a mode's motion, so it may also stretch others.", "The lines are at their harmonic, transverse frequencies. Stability away from Γ wasn't calculated. Intensities are areas, averaged over directions and for a mole of the formula as it's written. A relative one has the largest as 100, and is null where symmetry forbids the line. Brackets give the direction of the field that is absorbed. Only the main shares of the kinetic energy are given.", "The values leave out spin–orbit coupling.", "The remaining notes are on the crystal's structure and ground state.", "The gap in r²SCAN+rVV10 is typically 20 to 30% too narrow, by our tests."], "caution": "Some of these results are doubtful; see the notes after them.", "structure": {"cell": {"a": 14.515, "b": 7.469, "c": 10.479, "beta": 123.91}, "sites": [["Cs", "4i", 0.0863, 0, 0.3662], ["Cs", "4i", 0.3054, 0, 0.1792], ["Sn", "4i", 0.3794, 0, 0.8106], ["Se", "4g", 0, 0.2424, 0], ["Se", "4i", 0.1948, 0, 0.7707], ["Se", "4i", 0.3901, 0, 0.5834]], "relaxed_in": "r²SCAN+rVV10", "starting_structure": "a measured one from the Crystallography Open Database"}, "values": {"infrared_active_lines": 15, "strongest_line_cm-1": 227, "its_intensity_km_per_mol": 144, "total_intensity_km_per_mol": 590, "highest_polar_longitudinal_frequency_cm-1": 283, "lines": [{"frequency_cm-1": 15, "symmetry": "Bg", "relative_intensity": null, "raman_active": true, "kinetic_energy": "Se 59%, Cs 36%", "motion": "turns Sn₂Se₆ groups"}, {"frequency_cm-1": 34, "symmetry": "Bg", "relative_intensity": null, "raman_active": true, "kinetic_energy": "Cs 51%, Se 42%"}, {"frequency_cm-1": 34, "symmetry": "Au (∥ b)", "relative_intensity": 0, "raman_active": false, "kinetic_energy": "Cs 68%, Se 31%"}, {"frequency_cm-1": 34, "symmetry": "Ag", "relative_intensity": null, "raman_active": true, "kinetic_energy": "Cs 84%"}, {"frequency_cm-1": 36, "symmetry": "Bu (⊥ b)", "relative_intensity": 11, "raman_active": false, "kinetic_energy": "Se 50%, Cs 45%"}, {"frequency_cm-1": 41, "symmetry": "Ag", "relative_intensity": null, "raman_active": true, "kinetic_energy": "Cs 65%, Se 28%"}, {"frequency_cm-1": 53, "symmetry": "Bu (⊥ b)", "relative_intensity": 1, "raman_active": false, "kinetic_energy": "Cs 78%"}, {"frequency_cm-1": 53, "symmetry": "Ag", "relative_intensity": null, "raman_active": true, "kinetic_energy": "Cs 80%"}, {"frequency_cm-1": 55, "symmetry": "Bg", "relative_intensity": null, "raman_active": true, "kinetic_energy": "Se 60%, Cs 40%"}, {"frequency_cm-1": 56, "symmetry": "Bu (⊥ b)", "relative_intensity": 0, "raman_active": false, "kinetic_energy": "Cs 86%"}, {"frequency_cm-1": 58, "symmetry": "Au (∥ b)", "relative_intensity": 18, "raman_active": false, "kinetic_energy": "Cs 48%, Se 30%, Sn 23%"}, {"frequency_cm-1": 59, "symmetry": "Ag", "relative_intensity": null, "raman_active": true, "kinetic_energy": "Cs 92%"}, {"frequency_cm-1": 63, "symmetry": "Bg", "relative_intensity": null, "raman_active": true, "kinetic_energy": "Cs 48%, Se 33%, Sn 19%"}, {"frequency_cm-1": 70, "symmetry": "Bu (⊥ b)", "relative_intensity": 10, "raman_active": false, "kinetic_energy": "Cs 52%, Se 29%, Sn 19%"}, {"frequency_cm-1": 72, "symmetry": "Ag", "relative_intensity": null, "raman_active": true, "kinetic_energy": "Cs 44%, Se 34%, Sn 21%"}, {"frequency_cm-1": 76, "symmetry": "Au (∥ b)", "relative_intensity": 2, "raman_active": false, "kinetic_energy": "Se 65%, Cs 35%", "motion": "bends Sn₂Se₆ groups"}, {"frequency_cm-1": 77, "symmetry": "Bu (⊥ b)", "relative_intensity": 18, "raman_active": false, "kinetic_energy": "Se 53%, Cs 39%"}, {"frequency_cm-1": 81, "symmetry": "Bg", "relative_intensity": null, "raman_active": true, "kinetic_energy": "Se 79%, Cs 21%", "motion": "bends Sn₂Se₆ groups"}, {"frequency_cm-1": 86, "symmetry": "Au (∥ b)", "relative_intensity": 19, "raman_active": false, "kinetic_energy": "Se 85%", "motion": "bends Sn₂Se₆ groups"}, {"frequency_cm-1": 91, "symmetry": "Ag", "relative_intensity": null, "raman_active": true, "kinetic_energy": "Se 67%, Cs 17%, Sn 16%", "motion": "bends Sn₂Se₆ groups"}, {"frequency_cm-1": 94, "symmetry": "Bg", "relative_intensity": null, "raman_active": true, "kinetic_energy": "Se 61%, Sn 36%", "motion": "bends Sn₂Se₆ groups"}, {"frequency_cm-1": 97, "symmetry": "Ag", "relative_intensity": null, "raman_active": true, "kinetic_energy": "Se 73%, Cs 17%", "motion": "bends Sn₂Se₆ groups"}, {"frequency_cm-1": 103, "symmetry": "Bu (⊥ b)", "relative_intensity": 41, "raman_active": false, "kinetic_energy": "Se 83%", "motion": "bends Sn₂Se₆ groups"}, {"frequency_cm-1": 107, "symmetry": "Bu (⊥ b)", "relative_intensity": 10, "raman_active": false, "kinetic_energy": "Se 83%", "motion": "bends Sn₂Se₆ groups"}, {"frequency_cm-1": 119, "symmetry": "Ag", "relative_intensity": null, "raman_active": true, "kinetic_energy": "Se 66%, Sn 33%", "motion": "bends Sn₂Se₆ groups"}, {"frequency_cm-1": 169, "symmetry": "Bg", "relative_intensity": null, "raman_active": true, "kinetic_energy": "Se 66%, Sn 34%", "motion": "stretches Sn–Se antisymmetrically"}, {"frequency_cm-1": 186, "symmetry": "Bu (⊥ b)", "relative_intensity": 44, "raman_active": false, "kinetic_energy": "Se 82%, Sn 18%", "motion": "stretches Sn–Se"}, {"frequency_cm-1": 199, "symmetry": "Ag", "relative_intensity": null, "raman_active": true, "kinetic_energy": "Se 97%", "motion": "stretches Sn–Se symmetrically"}, {"frequency_cm-1": 218, "symmetry": "Au (∥ b)", "relative_intensity": 40, "raman_active": false, "kinetic_energy": "Se 52%, Sn 48%", "motion": "stretches Sn–Se"}, {"frequency_cm-1": 227, "symmetry": "Bu (⊥ b)", "relative_intensity": 100, "raman_active": false, "kinetic_energy": "Se 69%, Sn 30%", "motion": "stretches Sn–Se"}, {"frequency_cm-1": 252, "symmetry": "Ag", "relative_intensity": null, "raman_active": true, "kinetic_energy": "Se 54%, Sn 45%", "motion": "stretches Sn–Se symmetrically"}, {"frequency_cm-1": 268, "symmetry": "Ag", "relative_intensity": null, "raman_active": true, "kinetic_energy": "Se 51%, Sn 49%", "motion": "stretches Sn–Se antisymmetrically"}, {"frequency_cm-1": 269, "symmetry": "Bu (⊥ b)", "relative_intensity": 96, "raman_active": false, "kinetic_energy": "Se 50%, Sn 50%", "motion": "stretches Sn–Se antisymmetrically"}]}, "ground_state": {"method": "r²SCAN+rVV10", "program": "dft", "energy_above_hull_meV_per_atom": 0, "magnetic_order": "none"}, "notes_on_the_results": {"notes": ["The second strongest line, at 269 cm⁻¹, is 96% as strong as the strongest, so a small error could make them change places.", "The Born charges, as means over directions and each element's atoms, are 1.30 for Cs, 2.46 for Sn and −1.69 for Se. A line's dipole needn't follow from the mean Born charges, since their principal values run from 1.02 to 1.56 for Cs, from 1.48 to 3.40 for Sn and from −2.45 to −0.94 for Se.", "The lowest vibration at Γ, at 15 cm⁻¹, is too near zero to tell whether the crystal would distort."]}, "run_times": {"this_property": ["r²SCAN+rVV10 finite-difference Γ-point phonons with their ground state (12 atoms, 36 k-points): 93 s on 16 vCPUs (AMD EPYC).", "r²SCAN DFPT permittivity and Born charges with their ground state (12 atoms, 36 k-points, further k-points of its own for the field's response): 4.4 min on 4 vCPUs (Intel Xeon 6975P-C).", "Together these used 42 vCPU-minutes."]}}